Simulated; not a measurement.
{"formula": "Ba2MgAl2As4", "space_group": "C2/m", "property": "dielectric response", "method": {"name": "r²SCAN perturbation theory for the field, and r²SCAN+rVV10 finite displacements for the vibrations, at 0 K", "program": "dft", "known_error": "In our tests against measurements, in r²SCAN, electronic permittivities of main-group and closed-shell compounds were typically 4% too high (65 crystals), and static ones from 20 to 40 were 16% off (20, mostly measured at room temperature)."}, "notes": ["In our tests on crystals that have gaps under 1.5 eV and no Pb or Bi, the electronic permittivity was up to 40% off.", "The indices and the reflectance, at normal incidence, hold well below the gap and above the vibrations, and the polarisability is by Clausius and Mossotti's relation. A single permittivity is a mean over directions, and the single index and the reflectance follow from the mean electronic permittivity. The principal indices are listed lowest first, and the birefringence is their spread.", "Tensors have x along a and y in the plane of a and b, and a Born tensor is that of the atom at its site's listed position, with a row for each direction of the field. An element's sites are numbered in the structure's order.", "The listed frequencies are harmonic, at Γ and transverse, with each degenerate set given once. Stability away from Γ wasn't calculated."], "caution": "Some of these results are doubtful; see the notes after them.", "structure": {"cell": {"a": 15.778, "b": 4.043, "c": 7.562, "beta": 108.73}, "sites": [["Ba", "4i", 0.1215, 0, 0.5399], ["Mg", "2a", 0, 0, 0], ["Al", "4i", 0.3308, 0, 0.0161], ["As", "4i", 0.2133, 0, 0.1894], ["As", "4i", 0.4796, 0, 0.2329]], "relaxed_in": "r²SCAN+rVV10", "starting_structure": "a calculated one from the Alexandria database"}, "values": {"static_permittivity": 20.1, "electronic_permittivity": 9.52, "ionic_permittivity": 10.6, "refractive_index": 3.09, "principal_refractive_indices": [3.043, 3.084, 3.129], "birefringence": 0.086, "reflectance_below_the_gap": 0.261, "electronic_polarisability_Å3_per_formula_unit": 40.3, "static_permittivity_tensor": [[25.0, 0, 1.7], [0, 17.6, 0], [1.7, 0, 17.7]], "electronic_permittivity_tensor": [[9.73, 0, 0.17], [0, 9.51, 0], [0.17, 0, 9.32]], "born_charges_e": [{"site": "Ba", "mean": 2.84, "tensor": [[2.42, 0, 0.34], [0, 2.64, 0], [0.31, 0, 3.47]]}, {"site": "Mg", "mean": 2.37, "tensor": [[2.83, 0, -0.56], [0, 2.57, 0], [-0.68, 0, 1.71]]}, {"site": "Al", "mean": 2.06, "tensor": [[2.48, 0, 0.4], [0, 2.33, 0], [0.66, 0, 1.37]]}, {"site": "As1", "mean": -2.92, "tensor": [[-3.08, 0, 0.09], [0, -3.17, 0], [-0.17, 0, -2.52]]}, {"site": "As2", "mean": -3.17, "tensor": [[-3.24, 0, -0.55], [0, -3.09, 0], [-0.46, 0, -3.18]]}], "infrared_active_frequencies_cm-1": [80, 82, 96, 100, 113, 119, 185, 215, 238, 288, 288, 383], "permittivity_that_each_adds": [0.25, 0.94, 3.2, 0.37, 0.92, 2.38, 0.03, 0.9, 0.54, 0.5, 0.27, 0.27], "other_optical_frequencies_cm-1": [53, 72, 93, 96, 114, 121, 123, 165, 194, 232, 292, 390], "highest_polar_longitudinal_frequency_cm-1": 402}, "ground_state": {"method": "r²SCAN+rVV10", "program": "dft", "energy_above_hull_meV_per_atom": 47, "magnetic_order": "none"}, "notes_on_the_results": {"notes": ["The least direct gap is only 0.87 eV in r²SCAN+rVV10, whose gaps are usually too narrow, so the electronic permittivity and the figures that grow with it may be too large. In our tests r²SCAN's ε∞ was 7% above measurement in GaAs, but 29% in Cu₂O, whose band edge has d states.", "Of the 10.6 that the ions add to the mean permittivity, 3.20 comes from the vibration at 96 cm⁻¹ (kinetic energy 47% As, 34% Ba and 14% Mg), 2.38 from that at 119 cm⁻¹ (47% Ba, 37% As and 16% Mg) and 0.94 from that at 82 cm⁻¹ (46% Ba, 41% As and 12% Al). The lowest vibration that adds 0.1 or more is at 80 cm⁻¹ (35% Mg, 31% Ba, 19% As and 15% Al), and adds 0.25. The polar vibrations' mean frequency, weighted by what each adds and taken over inverse squares, is 112 cm⁻¹.", "The lowest optical vibration's kinetic energy is 96% Ba, and the highest one's 86% Al and 13% As.", "The structure's symmetry forbids piezoelectricity.", "The remaining notes are on the crystal's structure and ground state.", "At its size, the gap in r²SCAN+rVV10 is typically 20 to 40% too narrow, by our tests, and can be under half the real one."]}, "run_times": {"this_property": ["r²SCAN+rVV10 finite-difference Γ-point phonons with their ground state (9 atoms, 96 k-points): 73 s on 16 vCPUs (Intel Xeon).", "r²SCAN DFPT permittivity and Born charges with their ground state (9 atoms, 96 k-points, 432-point k-mesh for the density and further k-points of its own for the field's response): 1.7 min on 16 vCPUs (Intel Xeon).", "Together these used 46 vCPU-minutes."]}}